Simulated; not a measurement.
{"formula": "WMoSe2S2", "space_group": "P3m1", "property": "band gap under pressure", "method": {"name": "r²SCAN+rVV10, from cells of slightly less and more volume with the shape and atoms relaxed, at 0 K", "program": "dft", "known_error": "In our tests of r²SCAN on nine mostly stiff crystals without moments, the gap's dE/d ln V was on average 1.0 eV from the measured one and its dE/dP 7 meV per GPa, though a soft crystal's error per GPa can be many times that."}, "notes": ["Its molecules, chains or layers are only weakly bound to one another, so the modulus, and any slope per GPa, is rough.", "The slopes leave out spin–orbit coupling, which can change them.", "The remaining notes are on the crystal's structure and ground state.", "With spin–orbit coupling a gap in r²SCAN+rVV10 is usually too narrow, so it needn't be nearer the real one than the gap without."], "caution": "Some of these results are doubtful; see the notes after them.", "structure": {"cell": {"a": 3.234, "c": 25.594}, "sites": [["W", "1a", 0, 0, 0], ["W", "1b", "1/3", "2/3", 0.2505], ["Mo", "1a", 0, 0, 0.5002], ["Mo", "1b", "1/3", "2/3", 0.7497], ["Se", "1a", 0, 0, 0.1845], ["Se", "1a", 0, 0, 0.3165], ["Se", "1a", 0, 0, 0.684], ["Se", "1a", 0, 0, 0.8154], ["S", "1b", "1/3", "2/3", 0.0602], ["S", "1b", "1/3", "2/3", 0.4402], ["S", "1b", "1/3", "2/3", 0.5603], ["S", "1b", "1/3", "2/3", 0.9398]], "relaxed_in": "r²SCAN+rVV10", "starting_structure": "a calculated one from the Alexandria database"}, "values": {"gap_slope_with_pressure_meV_per_GPa": -20.9, "gap_slope_with_log_volume_eV": 0.84, "least_direct_gap_slope_with_log_volume_eV": -1.94, "hydrostatic_bulk_modulus_GPa": 40.1}, "ground_state": {"method": "r²SCAN+rVV10", "program": "dft", "energy_above_hull_meV_per_atom": 29, "band_gap_eV": 0.58, "band_gap_with_spin_orbit_eV": 0.45, "magnetic_order": "none"}, "notes_on_the_results": {"notes": ["With 2% less and more volume (steps of 0.02 in ln V), and the shape and atoms relaxed, the pressure changes by +0.91 and −0.69 GPa, which is a bulk modulus of 40.1 GPa. Each 1% of volume changes a by 0.11% and c by 0.78%.", "The r²SCAN+rVV10 gap changes by −20 meV when squeezed and by +13 meV when stretched, so dE/d ln V is 0.84 eV and dE/dP is −20.9 meV per GPa.", "The least direct gap changes by +39 meV when squeezed and by −39 meV when stretched, so its dE/d ln V is −1.94 eV and its dE/dP is 48.3 meV per GPa.", "A slope of under 1 eV in the volume is within the method's error, so even its sign is unsure.", "The remaining notes are on the crystal's structure and ground state.", "The crystal's relaxation moved far from the starting structure.", "At its size, the gap in r²SCAN+rVV10 is typically 20 to 40% too narrow, by our tests, and can be under half the real one."]}, "run_times": {"this_property": ["r²SCAN+rVV10 relaxation in a fixed cell, 5 runs (12 atoms, 225 k-points): from 10 s (1 step) to 24 s (4 steps) on 16 vCPUs (AMD EPYC), summing to 85 s.", "r²SCAN+rVV10 single point with band energies, 3 runs (12 atoms, 144 k-points, bands at 27 k-points): 21 to 22 s each on 4 vCPUs (AMD EPYC), summing to 65 s.", "Together these used 27 vCPU-minutes."]}}